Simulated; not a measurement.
{"formula": "Ti4W2C3P3", "space_group": "C2/c", "property": "orbital make-up of the electronic states", "method": {"name": "r²SCAN, with Löwdin's projections of the states", "program": "our DFT code", "known_error": "In our tests on 61 crystals, our DFT code and VASP agreed within 0.05 eV on a centre and 1 point on a share nine times in ten, but another choice of orbitals often changes a share by 10 to 60% of itself, and typically moves a centre by 0.1 eV, or by 0.3 for an early metal's d and 0.7 for a metal's p."}, "notes": ["Our DFT code projects the states on free atoms' orbitals, made orthogonal by Löwdin's method, and our own script averages over energy, so counts and shares are approximate.", "A shell's centre is the mean energy of the middle 80% of its filled states, over all its element's atoms, and its marks are the means around their 10% and 90% points. Its count includes its share of the bonds, so a formally empty shell has one too.", "Energies are from the Fermi level, and states are counted down to −17 eV. A shell may have gaps between its marks, so its centre is a mean and needn't be a level. Weight in a distant band can pull a mark far out, and the centre too.", "Densities of states are of both spins, and are converged to about 5%, except beside narrow peaks and in dips. Those at the Fermi level are averaged over about 0.1 eV, so beside a steep edge they take in its tail.", "The rest of the states lies in shells that aren't named, such as most elements' outer s, or in no orbital, as between the atoms. Most metals' empty p shells aren't projected on, so their neighbours' counts and shares take in part of that weight.", "These states are calculated without spin–orbit coupling, which would split W 5d."], "structure": {"cell": {"a": 9.584, "b": 5.55, "c": 11.701, "beta": 105.86}, "sites": [["Ti", "8f", 0.1172, 0.0807, 0.102], ["Ti", "8f", 0.2146, 0.085, 0.398], ["W", "8f", 0.0539, 0.4144, 0.905], ["C", "4c", 0.25, 0.25, 0], ["C", "8f", 0.0845, 0.2462, 0.4999], ["P", "4e", 0, 0.9152, 0.25], ["P", "8f", 0.1662, 0.4172, 0.2504]], "relaxed_in": "r²SCAN", "starting_structure": "a calculated one from the Open Quantum Materials Database"}, "values": {"filled_shells": {"Ti 3d": {"electrons_per_atom": 2.9, "centre_eV": -3.23, "lower_mark_eV": null, "upper_mark_eV": -0.7}, "W 5d": {"electrons_per_atom": 4.9, "centre_eV": -4.16, "lower_mark_eV": null, "upper_mark_eV": -1.1}, "C 2p": {"electrons_per_atom": 3.3, "centre_eV": -4.56, "lower_mark_eV": -6.5, "upper_mark_eV": -2.7}, "P 3p": {"electrons_per_atom": 3.7, "centre_eV": -4.13, "lower_mark_eV": -6.7, "upper_mark_eV": -1.6}}, "states_at_the_fermi_level_per_eV_per_atom": 0.32, "mean_states_per_eV_per_atom_in_ranges_from_the_fermi_level": {"−1.5 to 0 eV": 0.34, "−0.3 to 0 eV": 0.25, "0 to 0.3 eV": 0.32, "0 to 1.5 eV": 0.49}, "shares_at_the_fermi_level_percent": {"Ti 3d": 57, "W 5d": 27, "P 3p": 6, "C 2p": 5, "the rest": 5}, "states_at_the_fermi_level_per_eV_per_atom_of_its_element": {"Ti 3d": 0.54, "W 5d": 0.52, "C 2p": 0.061, "P 3p": 0.078}}, "ground_state": {"method": "r²SCAN", "program": "our DFT code", "energy_above_hull_meV_per_atom": 0, "magnetic_order": "none"}, "notes_on_the_results": {"notes": ["Part of Ti 3d lies far down, among the s bands, which pull its lower mark down to −8.1 eV, so that isn't given as a value.", "Part of W 5d lies far down, among the s bands, which pull its lower mark down to −9.3 eV, so that isn't given as a value.", "Within 1.5 eV of the Fermi level the density of states, per eV and atom and averaged over about 0.1 eV, is highest (0.78) at +1.35 eV. Within 1.5 eV of the Fermi level it is lowest (0.16) at −0.45 eV."]}, "run_times": {"this_property": ["Our DFT code, r²SCAN single point with density of states (24 atoms, 256 k-points, 1,176-point k-mesh for the density of states): 97 s on 16 vCPUs (AMD EPYC)."]}}